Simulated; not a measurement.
{"formula": "BaIrPdIn2", "space_group": "P4/nmm", "property": "Mössbauer parameters", "of": {"nucleus": "193Ir"}, "method": {"name": "r²SCAN", "program": "dft", "known_error": "These runs use's own PAW data, which differ from the ground state's."}, "notes": ["Spin–orbit coupling is left out, which can move the gradients at and beside Ir and In. In our tests it moved some heavy elements' by next to nothing, and Bi's in Bi₂Se₃ by over half.", "The line was fitted to shifts from −2.26 to +0.26 mm/s, so one outside that range may be further off."], "values": {"sites": {"Ir": {"isomer_shift_mm_per_s": 0.37, "quadrupole_splitting_mm_per_s": -1.54, "Vzz_1e21_V_per_m2": -10.0, "asymmetry": 0, "Vzz_axis": "along c (towards a neighbouring In)"}}}, "structure": {"origin_choice": 2, "cell": {"a": 4.76, "c": 10.652}, "sites": [["Ba", "2c", 0.25, 0.25, 0.2428], ["Ir", "2c", 0.25, 0.25, 0.6266], ["Pd", "2a", 0.75, 0.25, 0], ["In", "2b", 0.75, 0.25, 0.5], ["In", "2c", 0.25, 0.25, 0.8784]], "relaxed_in": "r²SCAN", "starting_structure": "a calculated one from the Open Quantum Materials Database"}, "ground_state": {"method": "r²SCAN", "program": "dft", "energy_above_hull_meV_per_atom": 40, "magnetic_order": "none"}, "notes_on_the_results": {"notes": ["The parameters are for atoms at rest. Velocities are for the γ ray of 73 keV. The splitting has the sign of eQVzz, for the ground level's tabulated quadrupole moment Q of +751 mb (Stone, IAEA, INDC(NDS)-0833, 2021).", "By Löwdin's projections in the DFT code, Ir's d orbitals hold 8.30 electrons, and dxy + dx²−y² − (dxz + dyz)/2 − dz² is +0.01, with z along the axis of Vzz. These counts move charge from anions to cations, so they compare only between sites with like neighbours, and to about 0.03 electron. A positive imbalance makes Vzz more positive, but uneven p orbitals, which aren't counted, often outweigh it.", "The isomer shift is against Ir metal, from the density at the nucleus by a straight line that is fitted to the measured shifts of 7 sites. So few sites make the known error itself unsure, and five of them are complex ions, which we calculated in salts of our own choice."]}, "run_times": {"this_property": ["r²SCAN single point with electric field gradients (10 atoms, 1,620 k-points): 3.3 min on 4 vCPUs (Intel Xeon).", "r²SCAN single point with electric field gradients on a coarser k-mesh as a check (10 atoms, 768 k-points): 26 s on 4 vCPUs (Intel Xeon).", "r²SCAN single point (10 atoms, 384 k-points): 27 s on 4 vCPUs (AMD EPYC).", "Together these used 17 vCPU-minutes."]}}